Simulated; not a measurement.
{"formula": "MgNiAl4", "space_group": "Pmma", "property": "Bader charges", "method": {"name": "r²SCAN, with Bader's analysis of the density", "program": "our DFT code", "known_error": "In our tests on over 100 crystals, our DFT code's and VASP's mean charges of an element differed by 0.01 e in the median, and by about 0.3 e at most, in perchlorates, where our DFT code's match a calculation with all the electrons."}, "notes": ["Sites are numbered by element in the order of the structure's list, and are given only where an element's atoms differ by 0.05 e or more.", "A Bader charge is not an oxidation state: in a salt it's usually smaller, and in an alloy it also counts how the atoms share the space.", "Our own script averages the atoms' charges, and gives any maximum of the density on a bond between two like atoms of a non-metal or metalloid to those atoms.", "Electrons between the atoms, as in an electride, count as an atom's unless the density has a maximum there."], "structure": {"cell": {"a": 7.68, "b": 3.865, "c": 6.524}, "sites": [["Mg", "2e", 0.25, 0, 0.4042], ["Ni", "2e", 0.25, 0, 0.7997], ["Al", "2a", 0, 0, 0], ["Al", "2f", 0.25, 0.5, 0.0588], ["Al", "4j", 0.0637, 0.5, 0.6945]], "relaxed_in": "r²SCAN", "starting_structure": "a calculated one from the Alexandria database"}, "values": {"mean_charges_e": {"Mg": 1.53, "Ni": -4.32, "Al": 0.7}, "charges_of_unlike_sites_e": {"Al1": 1.27, "Al2": 0.26, "Al3": 0.63}, "mean_basin_volumes_Å3": {"Mg": 7.0, "Ni": 31.6, "Al": 14.6}}, "ground_state": {"method": "r²SCAN", "program": "our DFT code", "energy_above_hull_meV_per_atom": 0, "magnetic_order": "none"}, "run_times": {"this_property": ["Our DFT code, r²SCAN single point with Bader charges (12 atoms, 480 k-points): 19 s on 16 vCPUs (AMD EPYC)."]}}